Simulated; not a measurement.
{"material": "V on BeTe(110)", "family": "semiconductors under one contact", "design": {"semiconductor": "BeTe", "face": "(110)", "contact": "V"}, "name": "V on BeTe(110)", "semiconductor": "BeTe", "semiconductor_face": "(110)", "contact": "V", "contact_structure": "bcc", "contact_space_group": "Im-3m", "spin": "none, so any magnetic order is left out", "terminating_element": null, "segregated_element": null, "method": "Periodic cells of alternating semiconductor and contact, each with two interfaces and its own orientation of the contact, which takes the strain. The learned potential PET-MAD chose each cell's endings and arrangement. Our DFT code then relaxed all but the semiconductor's middle in r²SCAN (PAW, 480 eV). A barrier joins r²SCAN's Fermi level to the bulk's HSE06 band edges through the electrostatic potential in that middle, with spin–orbit coupling in the valence edge. It and the interface energy are means of the cell's two interfaces. The interface energy is against the bulk semiconductor and the strained contact, whose strain energy is the learned potential's, at the chemical potentials given, which are in the middle of any range that is left free, and against the pure element for any added atoms. That with no reservoir has each cell at the potentials that favour it least, of those that the two crystals allow. A relaxation has settled once its forces are under 0.12 eV/Å and the next step promises under 0.03 eV, or once they are under 0.35 eV/Å and two steps have gained under 0.03 eV.", "check_against_measurements": {"summary": "The calculated electron barriers were compared with 84 published values, for cleanly laid metals and a few silicides on 16 semiconductors, and their difference between two semiconductors under one contact was 0.42 eV off (root mean square), or 0.38 eV without two partly finished cases. Diamond, SiC, GaN and ZnO were then set aside, as their barriers had been 0.6 to 1.2 eV off in separate checks of changing the contact, and on the other eleven it was 0.30 eV off, against 0.58 eV for predicting none, with barriers that were 0.16 eV too low on average, and nearly 0.4 eV on ZnS, ZnTe and CdTe. The difference between two contacts on one III–V crystal was worse than predicting none, and so was that between two nitrides or other such compounds on Si or Ge. On Ge, counting a later comparison, six of the seven contacts that were calculated under 0.35 eV measure 0.49 to 0.60. The ordered alloys, InAs, GaSb, AlSb, AlP, BP, BAs, BeTe, CdSe, the polar faces of CdS, compound contacts on any of these but Si and Ge, hole barriers, interface energies and the effect of changing the face are unchecked.", "properties": {"electron barrier": {"bar": "missed, with an error in a change of 0.42 eV, against a bar of 0.40 and 1.50 for predicting no change, once two partly finished cases are counted", "least_change_taken_as_resolved": "0.45 eV"}}, "failed": {"a barrier's change between two contacts on one III–V crystal": "an error in a change of 0.22 eV, against a bar of 0.40 and 0.17 for predicting no change", "a barrier's change between two nitrides or other such compounds on Si or Ge": "an error in a change of 0.36 eV, against a bar of 0.40 and 0.26 for predicting no change"}}, "notes": ["every interface is clean and at 0 K; the search lets the outer 3 to 4 Å of each crystal mix, which for a reactive metal can take up most or all of the contact, as that may be only 11 Å thick", "the search is short and can miss the lowest arrangement, and the barriers have no image lowering or band bending", "the k-mesh is shifted to leave out the zone's centre, so states at a band's very edge aren't sampled; a negative barrier means that the Fermi level lies in the band, and its size is rough", "VASP supplied the band edges' small steps from the k-mesh to the true extrema, and the spin–orbit shift"], "caution": "Some of these results are doubtful; see the notes after them.", "electron_barrier_eV": 1.23, "hole_barrier_eV": 1.18, "hse06_band_gap_eV": 2.41, "interface_energy_J_per_m2": 1.05, "interface_energy_with_no_reservoir_J_per_m2": 1.37, "values_are": "means over the cells", "cells_without_a_result": 0, "barrier_standard_error_eV": 0.08, "barrier_standard_error_is": "from these cells' scatter", "chemical_potentials_against_the_elements_eV": {"Be": -0.47, "Te": -0.47, "V": 0.0}, "cells": [{"contact_face": "(110)", "contact_strains_percent": [6.4, -3.2], "area_angstrom2": 90.6, "formula": "Be56Te64V98", "electron_barrier_eV": 1.35, "hole_barrier_eV": 1.06, "interface_energy_J_per_m2": 0.89, "rough_electron_barriers_at_the_semiconductors_upper_and_lower_faces_from_the_field_in_its_middle_eV": [1.28, 1.42], "k_mesh": [4, 4, 1], "largest_force_eV_per_angstrom": 0.076, "relaxation_settled": true, "thickest_mixed_layer_angstrom": 0.0, "contact_atoms": 98, "contact_atoms_over_3.6_angstrom_from_the_semiconductors": 70, "structure_from_the_learned_potential": {"lattice_angstrom": [[8.005, 5.66, 0.0], [-8.005, 5.66, 0.0], [-1.807, 1.777, 48.235]], "species": ["V", "V", "V", "V", "V", "V", "V", "V", "V", "V", "V", "V", "V", "V", "V", "V", "V", "V", "V", "V", "V", "V", "V", "V", "V", "V", "V", "V", "Be", "Te", "Te", "Te", "Te", "Te", "Te", "Te", "Te", "Te", "Te", "Be", "Be", "Be", "Be", "Te", "Te", "Be", "Te", "Te", "Be", "Be", "Be", "Be", "Be", "Be", "Be", "Te", "Te", "Te", "Te", "Te", "Te", "Te", "Te", "Be", "Be", "Be", "Be", "Te", "Te", "Te", "Te", "Be", "Be", "Be", "Be", "Te", "Te", "Te", "Te", "Be", "Be", "Be", "Be", "Te", "Te", "Te", "Te", "Be", "Be", "Be", "Be", "Te", "Te", "Te", "Te", "Be", "Be", "Be", "Be", "Te", "Te", "Te", "Te", "Be", "Be", "Be", "Be", "Te", "Te", "Te", "Te", "Be", "Be", "Be", "Be", "Te", "Te", "Te", "Te", "Be", "Be", "Be", "Be", "Be", "Be", "Be", "Be", "Te", "Te", "Te", "Te", "Be", "Be", "Be", "Be", "Te", "Te", "Te", "Te", "Te", "Te", "Te", "Te", "Te", "Te", "Be", "Be", "Be", "V", "V", "V", "V", "V", "V", "V", "V", "V", "V", "V", "V", "V", "V", "V", "V", "V", "V", "V", "V", "V", "V", "V", "V", "V", "V", "V", "V", "V", "V", "V", "V", "V", "V", "V", "V", "V", "V", "V", "V", "V", "V", "V", "V", "V", "V", "V", "V", "V", "V", "V", "V", "V", "V", "V", "V", "V", "V", "V", "V", "V", "V", "V", "V", "V", "V", "V", "V", "V", "V"], "cartesian_positions_angstrom": [[-0.424, 10.589, -19.905], [0.738, 8.153, -19.896], [0.18, 3.719, -19.861], [-5.499, 4.496, -19.86], [-0.99, 6.141, -19.855], [-3.824, 6.545, -19.849], [4.738, 5.323, -19.84], [1.321, 1.294, -19.839], [3.615, 7.747, -19.822], [3.013, 3.319, -19.825], [1.868, 5.763, -19.813], [-2.147, 8.57, -19.814], [-2.674, 4.103, -19.791], [-1.526, 1.664, -19.774], [1.026, 10.376, -18.018], [-1.158, 3.759, -17.854], [-0.65, 8.409, -17.87], [3.351, 5.566, -17.829], [-5.186, 6.61, -17.839], [1.526, 3.724, -17.78], [-2.444, 6.514, -17.774], [2.185, 7.917, -17.771], [6.133, 5.063, -17.776], [0.273, 5.968, -17.738], [5.025, 7.53, -17.766], [-4.05, 4.304, -17.681], [-3.728, 8.765, -17.686], [0.04, 1.443, -17.666], [-0.261, 10.432, -16.033], [-2.133, 4.903, -15.72], [1.903, 6.029, -15.701], [2.166, 2.296, -15.702], [2.127, 9.797, -15.679], [-2.03, 8.676, -15.637], [6.411, 6.797, -15.544], [0.006, 4.338, -12.178], [4.003, 4.351, -12.177], [0.001, 10.004, -12.142], [-3.998, 4.341, -12.138], [2.005, 3.226, -11.55], [-1.991, 3.225, -11.539], [-2.011, 8.893, -11.534], [2.005, 8.888, -11.526], [2.003, 7.069, -10.004], [-1.997, 7.074, -10.006], [0.002, 5.639, -10.081], [-5.998, 7.078, -10.004], [6.006, 7.075, -10.002], [4.006, 5.644, -10.077], [0.004, 11.317, -10.058], [-3.999, 5.649, -10.058], [2.003, 8.494, -7.99], [-1.998, 8.496, -7.99], [-2.0, 2.836, -7.988], [2.003, 2.837, -7.99], [0.002, 4.255, -8.021], [4.006, 4.255, -8.021], [0.004, 9.916, -8.016], [-3.999, 4.255, -8.014], [2.001, 7.075, -6.004], [-2.001, 7.075, -6.004], [-2.001, 1.415, -6.004], [2.001, 1.415, -6.004], [-4.002, 5.66, -6.004], [-8.005, 5.66, -6.004], [0.0, 5.66, -6.004], [4.002, 5.66, -6.004], [-4.002, 4.245, -4.002], [0.0, 9.905, -4.002], [0.0, 4.245, -4.002], [4.002, 4.245, -4.002], [-2.001, 8.49, -4.002], [2.001, 2.83, -4.002], [2.001, 8.49, -4.002], [-2.001, 2.83, -4.002], [-2.001, 7.075, -2.001], [2.001, 1.415, -2.001], [2.001, 7.075, -2.001], [-2.001, 1.415, -2.001], [0.0, 0.0, -2.001], [4.002, 5.66, -2.001], [-4.002, 5.66, -2.001], [0.0, 5.66, -2.001], [0.0, 9.905, 0.0], [4.002, 4.245, 0.0], [-4.002, 4.245, 0.0], [0.0, 4.245, 0.0], [2.001, 2.83, 0.0], [-2.001, 2.83, 0.0], [-2.001, 8.49, 0.0], [2.001, 8.49, 0.0], [2.001, 1.415, 2.001], [-2.001, 1.415, 2.001], [-2.001, 7.075, 2.001], [2.001, 7.075, 2.001], [4.002, 5.66, 2.001], [0.0, 5.66, 2.001], [-8.005, 5.66, 2.001], [-4.002, 5.66, 2.001], [4.002, 4.245, 4.002], [0.0, 4.245, 4.002], [0.0, 9.905, 4.002], [-4.002, 4.245, 4.002], [-2.001, 2.83, 4.002], [2.001, 8.49, 4.002], [2.001, 2.83, 4.002], [-2.001, 8.49, 4.002], [-2.001, 1.415, 6.004], [2.001, 7.075, 6.004], [2.001, 1.415, 6.004], [-2.001, 7.075, 6.004], [0.0, 5.66, 6.004], [-4.002, 5.66, 6.004], [4.002, 5.66, 6.004], [0.0, 0.0, 6.004], [-4.004, 4.253, 8.015], [-0.0, 9.915, 8.018], [4.002, 4.254, 8.022], [-0.002, 4.254, 8.019], [1.998, 8.495, 7.986], [-2.004, 2.836, 7.985], [1.999, 2.838, 7.986], [-2.002, 8.496, 7.986], [-4.008, 5.651, 10.055], [-0.006, 11.311, 10.064], [3.996, 5.647, 10.072], [-0.006, 5.645, 10.067], [-6.006, 7.075, 10.001], [5.997, 7.072, 9.998], [1.996, 7.068, 10.0], [-2.006, 7.072, 10.002], [1.989, 8.893, 11.511], [-2.007, 8.89, 11.525], [-2.004, 3.225, 11.523], [1.996, 3.22, 11.538], [-4.01, 4.338, 12.141], [-0.007, 10.006, 12.155], [-0.004, 4.336, 12.159], [3.997, 4.339, 12.172], [2.368, 1.909, 15.537], [-1.909, 5.149, 15.716], [1.953, 9.455, 15.787], [-1.961, 8.917, 15.8], [5.784, 6.987, 15.836], [1.722, 5.604, 15.841], [3.587, 3.996, 16.163], [-4.33, 5.632, 16.221], [-3.548, 3.393, 16.28], [1.074, 2.87, 17.86], [0.159, 9.712, 17.852], [-0.138, 5.248, 17.868], [-4.1, 8.002, 17.898], [-5.989, 6.038, 17.935], [1.45, 7.39, 17.949], [5.373, 4.621, 17.964], [-1.851, 3.243, 17.986], [4.265, 7.009, 18.029], [-0.717, 0.888, 18.012], [-1.343, 7.556, 18.015], [-3.043, 5.544, 18.162], [-4.84, 3.705, 18.189], [2.734, 4.891, 18.2], [-1.08, 9.934, 19.978], [2.385, 2.65, 19.98], [-0.456, 3.051, 19.994], [0.659, 0.639, 20.001], [5.803, 6.727, 20.013], [0.077, 7.506, 20.01], [-2.78, 7.892, 20.031], [1.21, 5.081, 20.033], [1.724, 9.534, 20.054], [-1.603, 5.462, 20.061], [2.906, 7.118, 20.099], [-4.516, 5.897, 20.09], [4.119, 4.68, 20.099], [-3.334, 3.45, 20.137], [5.526, 4.478, 22.115], [-4.214, 8.108, 22.128], [-5.931, 6.099, 22.122], [0.36, 9.735, 22.123], [2.649, 4.879, 22.145], [0.945, 2.856, 22.118], [-0.774, 0.841, 22.116], [1.5, 7.311, 22.142], [-0.198, 5.278, 22.125], [-1.904, 3.262, 22.147], [4.379, 6.911, 22.164], [-1.353, 7.708, 22.118], [-3.062, 5.686, 22.174], [-4.794, 3.671, 22.181], [4.083, 4.677, 24.208], [2.369, 2.66, 24.223], [0.656, 0.639, 24.205], [-1.06, 9.934, 24.204], [1.223, 5.082, 24.217], [-0.482, 3.059, 24.213], [5.805, 6.701, 24.218], [0.079, 7.511, 24.212], [-1.63, 5.489, 24.232], [-3.348, 3.468, 24.235], [2.936, 7.103, 24.237], [-2.779, 7.912, 24.215], [-4.492, 5.893, 24.23], [1.796, 9.531, 24.229], [2.655, 4.882, 26.302], [0.935, 2.861, 26.302], [-0.766, 0.839, 26.266], [5.505, 4.475, 26.268], [-0.195, 5.294, 26.314], [-1.922, 3.268, 26.305], [4.368, 6.903, 26.316], [-1.346, 7.713, 26.289], [-3.074, 5.683, 26.317], [-4.776, 3.666, 26.321], [1.504, 7.311, 26.298], [-4.206, 8.12, 26.312], [-5.916, 6.09, 26.311], [0.371, 9.73, 26.3]]}, "structure_relaxed_in_r2scan": {"lattice_angstrom": [[8.005, 5.66, 0.0], [-8.005, 5.66, 0.0], [-1.807, 1.789, 48.116]], "species": ["V", "V", "V", "V", "V", "V", "V", "V", "V", "V", "V", "V", "V", "V", "V", "V", "V", "V", "V", "V", "V", "V", "V", "V", "V", "V", "V", "V", "Be", "Te", "Te", "Te", "Te", "Te", "Te", "Te", "Te", "Te", "Te", "Be", "Be", "Be", "Be", "Te", "Te", "Be", "Te", "Te", "Be", "Be", "Be", "Be", "Be", "Be", "Be", "Te", "Te", "Te", "Te", "Te", "Te", "Te", "Te", "Be", "Be", "Be", "Be", "Te", "Te", "Te", "Te", "Be", "Be", "Be", "Be", "Te", "Te", "Te", "Te", "Be", "Be", "Be", "Be", "Te", "Te", "Te", "Te", "Be", "Be", "Be", "Be", "Te", "Te", "Te", "Te", "Be", "Be", "Be", "Be", "Te", "Te", "Te", "Te", "Be", "Be", "Be", "Be", "Te", "Te", "Te", "Te", "Be", "Be", "Be", "Be", "Te", "Te", "Te", "Te", "Be", "Be", "Be", "Be", "Be", "Be", "Be", "Be", "Te", "Te", "Te", "Te", "Be", "Be", "Be", "Be", "Te", "Te", "Te", "Te", "Te", "Te", "Te", "Te", "Te", "Te", "Be", "Be", "Be", "V", "V", "V", "V", "V", "V", "V", "V", "V", "V", "V", "V", "V", "V", "V", "V", "V", "V", "V", "V", "V", "V", "V", "V", "V", "V", "V", "V", "V", "V", "V", "V", "V", "V", "V", "V", "V", "V", "V", "V", "V", "V", "V", "V", "V", "V", "V", "V", "V", "V", "V", "V", "V", "V", "V", "V", "V", "V", "V", "V", "V", "V", "V", "V", "V", "V", "V", "V", "V", "V"], "cartesian_positions_angstrom": [[-0.446, 10.582, -19.946], [0.732, 8.14, -19.942], [0.174, 3.734, -19.836], [-5.472, 4.496, -19.925], [-1.042, 6.14, -19.846], [-3.852, 6.541, -19.803], [4.704, 5.312, -19.817], [1.342, 1.281, -19.842], [3.608, 7.734, -19.816], [2.958, 3.336, -19.781], [1.836, 5.77, -19.819], [-2.199, 8.565, -19.841], [-2.661, 4.078, -19.769], [-1.525, 1.647, -19.759], [1.049, 10.312, -18.157], [-1.156, 3.764, -17.866], [-0.715, 8.426, -18.01], [3.318, 5.616, -17.841], [-5.24, 6.576, -17.754], [1.512, 3.772, -17.735], [-2.533, 6.496, -17.766], [2.17, 7.948, -17.819], [6.112, 5.052, -17.827], [0.207, 5.998, -17.744], [5.05, 7.455, -17.816], [-4.004, 4.266, -17.731], [-3.787, 8.798, -17.703], [0.103, 1.418, -17.706], [-0.215, 10.343, -16.166], [-2.079, 4.915, -15.73], [1.853, 6.113, -15.727], [2.198, 2.354, -15.665], [2.198, 9.979, -15.768], [-2.032, 8.653, -15.718], [6.473, 6.762, -15.618], [0.004, 4.339, -12.143], [4.008, 4.352, -12.145], [0.005, 10.0, -12.128], [-3.997, 4.339, -12.118], [2.009, 3.212, -11.549], [-1.992, 3.212, -11.526], [-2.004, 8.877, -11.532], [2.006, 8.874, -11.518], [2.003, 7.061, -9.989], [-1.999, 7.065, -9.993], [0.001, 5.643, -10.061], [-5.999, 7.068, -9.997], [6.007, 7.062, -9.989], [4.006, 5.646, -10.059], [0.005, 11.311, -10.051], [-4.0, 5.649, -10.046], [2.002, 8.494, -7.987], [-1.998, 8.496, -7.989], [-2.0, 2.836, -7.987], [2.003, 2.836, -7.99], [0.0, 4.255, -8.012], [4.005, 4.254, -8.012], [0.003, 9.915, -8.01], [-4.002, 4.254, -8.007], [2.001, 7.075, -6.004], [-2.001, 7.075, -6.004], [-2.001, 1.415, -6.004], [2.001, 1.415, -6.004], [-4.002, 5.66, -6.004], [-8.005, 5.66, -6.004], [0.0, 5.66, -6.004], [4.002, 5.66, -6.004], [-4.002, 4.245, -4.002], [0.0, 9.905, -4.002], [0.0, 4.245, -4.002], [4.002, 4.245, -4.002], [-2.001, 8.49, -4.002], [2.001, 2.83, -4.002], [2.001, 8.49, -4.002], [-2.001, 2.83, -4.002], [-2.001, 7.075, -2.001], [2.001, 1.415, -2.001], [2.001, 7.075, -2.001], [-2.001, 1.415, -2.001], [0.0, 0.0, -2.001], [4.002, 5.66, -2.001], [-4.002, 5.66, -2.001], [0.0, 5.66, -2.001], [0.0, 9.905, 0.0], [4.002, 4.245, 0.0], [-4.002, 4.245, 0.0], [0.0, 4.245, 0.0], [2.001, 2.83, 0.0], [-2.001, 2.83, 0.0], [-2.001, 8.49, 0.0], [2.001, 8.49, 0.0], [2.001, 1.415, 2.001], [-2.001, 1.415, 2.001], [-2.001, 7.075, 2.001], [2.001, 7.075, 2.001], [4.002, 5.66, 2.001], [0.0, 5.66, 2.001], [-8.005, 5.66, 2.001], [-4.002, 5.66, 2.001], [4.002, 4.245, 4.002], [0.0, 4.245, 4.002], [0.0, 9.905, 4.002], [-4.002, 4.245, 4.002], [-2.001, 2.83, 4.002], [2.001, 8.49, 4.002], [2.001, 2.83, 4.002], [-2.001, 8.49, 4.002], [-2.001, 1.415, 6.004], [2.001, 7.075, 6.004], [2.001, 1.415, 6.004], [-2.001, 7.075, 6.004], [0.0, 5.66, 6.004], [-4.002, 5.66, 6.004], [4.002, 5.66, 6.004], [0.0, 0.0, 6.004], [-4.003, 4.254, 8.013], [0.0, 9.914, 8.014], [4.0, 4.254, 8.016], [-0.002, 4.254, 8.014], [2.0, 8.494, 7.988], [-2.003, 2.834, 7.986], [1.999, 2.834, 7.989], [-2.002, 8.495, 7.989], [-4.003, 5.646, 10.056], [-0.002, 11.304, 10.058], [3.998, 5.645, 10.061], [-0.003, 5.642, 10.061], [-6.004, 7.061, 9.994], [6.0, 7.06, 9.99], [1.997, 7.063, 9.996], [-2.002, 7.064, 9.999], [1.992, 8.877, 11.528], [-2.002, 8.874, 11.541], [-2.003, 3.208, 11.526], [2.0, 3.202, 11.542], [-4.005, 4.334, 12.136], [-0.004, 10.008, 12.146], [-0.003, 4.328, 12.14], [3.998, 4.338, 12.148], [2.365, 1.869, 15.58], [-1.924, 5.145, 15.824], [1.953, 9.432, 15.888], [-1.967, 8.91, 15.83], [5.797, 6.968, 15.954], [1.656, 5.527, 15.904], [3.556, 3.969, 16.212], [-4.286, 5.66, 16.327], [-3.566, 3.391, 16.406], [1.12, 2.898, 17.861], [0.154, 9.729, 17.887], [-0.147, 5.222, 17.966], [-4.066, 8.018, 17.948], [-5.969, 6.045, 17.988], [1.417, 7.366, 17.977], [5.39, 4.657, 17.974], [-1.844, 3.259, 18.073], [4.268, 7.042, 18.138], [-0.683, 0.929, 18.1], [-1.387, 7.537, 18.016], [-3.044, 5.51, 18.289], [-4.872, 3.728, 18.312], [2.777, 4.949, 18.245], [-1.085, 9.967, 19.942], [2.407, 2.666, 19.974], [-0.437, 3.056, 20.008], [0.674, 0.646, 20.014], [5.805, 6.745, 20.055], [0.077, 7.508, 20.0], [-2.757, 7.901, 20.039], [1.229, 5.071, 20.068], [1.706, 9.539, 20.119], [-1.571, 5.466, 20.127], [2.883, 7.129, 20.152], [-4.514, 5.896, 20.136], [4.13, 4.694, 20.135], [-3.31, 3.465, 20.223], [5.537, 4.479, 22.084], [-4.212, 8.123, 22.116], [-5.928, 6.118, 22.101], [0.37, 9.745, 22.079], [2.66, 4.882, 22.132], [0.944, 2.863, 22.084], [-0.766, 0.851, 22.076], [1.514, 7.306, 22.127], [-0.193, 5.272, 22.121], [-1.899, 3.265, 22.182], [4.392, 6.91, 22.213], [-1.356, 7.705, 22.045], [-3.076, 5.694, 22.2], [-4.783, 3.676, 22.221], [4.078, 4.669, 24.162], [2.36, 2.666, 24.206], [0.65, 0.644, 24.113], [-1.068, 9.927, 24.11], [1.222, 5.083, 24.18], [-0.485, 3.077, 24.156], [5.805, 6.697, 24.164], [0.077, 7.511, 24.119], [-1.643, 5.499, 24.204], [-3.36, 3.481, 24.222], [2.923, 7.103, 24.234], [-2.776, 7.916, 24.156], [-4.487, 5.917, 24.213], [1.797, 9.537, 24.186], [2.653, 4.88, 26.257], [0.923, 2.869, 26.246], [-0.786, 0.847, 26.129], [5.494, 4.466, 26.153], [-0.225, 5.31, 26.253], [-1.947, 3.286, 26.225], [4.365, 6.898, 26.238], [-1.353, 7.721, 26.181], [-3.085, 5.707, 26.274], [-4.796, 3.668, 26.261], [1.497, 7.306, 26.223], [-4.217, 8.121, 26.252], [-5.938, 6.088, 26.22], [0.358, 9.727, 26.169]]}}, {"contact_face": "(100)", "contact_strains_percent": [0.7, -5.1], "area_angstrom2": 68.0, "formula": "Be34Te39V67", "electron_barrier_eV": 1.01, "hole_barrier_eV": 1.4, "interface_energy_J_per_m2": 1.03, "rough_electron_barriers_at_the_semiconductors_upper_and_lower_faces_from_the_field_in_its_middle_eV": [0.92, 1.1], "k_mesh": [6, 2, 1], "largest_force_eV_per_angstrom": 0.117, "relaxation_settled": true, "thickest_mixed_layer_angstrom": 0.5, "contact_atoms": 67, "contact_atoms_over_3.6_angstrom_from_the_semiconductors": 40, "structure_from_the_learned_potential": {"lattice_angstrom": [[0.0, 5.66, 0.0], [-12.007, 0.0, 0.0], [4.131, 1.604, 37.684]], "species": ["V", "V", "V", "V", "V", "V", "V", "V", "V", "V", "V", "V", "V", "V", "V", "V", "V", "V", "V", "V", "V", "V", "V", "Te", "Te", "Te", "Te", "Te", "Be", "Te", "Be", "Be", "Be", "Be", "Be", "Te", "Te", "Te", "Te", "Te", "Te", "Be", "Be", "Be", "Te", "Te", "Te", "Be", "Be", "Be", "Te", "Te", "Te", "Be", "Be", "Be", "Te", "Te", "Te", "Be", "Be", "Be", "Te", "Te", "Te", "Be", "Be", "Be", "Te", "Te", "Te", "Be", "Be", "Be", "Te", "Te", "Te", "Be", "Be", "Be", "Te", "Te", "Te", "Be", "Be", "Be", "Be", "Be", "Be", "Te", "Te", "Te", "Te", "Te", "Te", "V", "V", "V", "Be", "V", "V", "V", "V", "V", "V", "V", "V", "V", "V", "V", "V", "V", "V", "V", "V", "V", "V", "V", "V", "V", "V", "V", "V", "V", "V", "V", "V", "V", "V", "V", "V", "V", "V", "V", "V", "V", "V", "V", "V", "V"], "cartesian_positions_angstrom": [[0.011, 3.102, -16.144], [0.01, 0.225, -16.098], [-3.026, 0.143, -15.986], [-8.96, 0.139, -15.988], [-9.01, 3.027, -15.98], [-2.978, 3.03, -15.977], [-5.993, 5.733, -15.89], [-5.995, 2.932, -15.836], [-10.509, 1.64, -14.689], [-1.472, 1.644, -14.688], [-7.54, 1.542, -14.402], [-4.445, 1.546, -14.398], [-10.577, 4.526, -14.404], [-7.566, 4.344, -14.338], [-1.408, 4.532, -14.405], [-4.421, 4.348, -14.337], [-2.894, 0.345, -13.067], [-9.094, 0.341, -13.068], [-5.994, 0.135, -12.928], [-9.543, 2.837, -12.894], [-2.442, 2.839, -12.895], [-11.995, 1.083, -13.044], [-5.996, 2.646, -12.701], [-11.998, 4.076, -12.098], [-4.185, 4.216, -11.531], [-7.804, 4.217, -11.53], [-10.008, 1.417, -10.213], [-1.987, 1.418, -10.211], [-12.001, 5.618, -10.083], [-5.995, 1.463, -10.018], [-7.99, 5.792, -9.742], [-4.004, 5.789, -9.742], [-1.973, 2.799, -8.042], [-10.026, 2.798, -8.042], [-6.001, 2.862, -7.971], [0.007, 4.232, -8.06], [-8.032, 4.217, -7.926], [-3.968, 4.215, -7.925], [-2.001, 1.415, -6.004], [-10.006, 1.415, -6.004], [-6.004, 1.415, -6.004], [0.0, 0.0, -6.004], [-8.005, 0.0, -6.004], [-4.002, 0.0, -6.004], [0.0, 4.245, -4.002], [-8.005, 4.245, -4.002], [-4.002, 4.245, -4.002], [-10.006, 2.83, -4.002], [-6.004, 2.83, -4.002], [-2.001, 2.83, -4.002], [-10.006, 1.415, -2.001], [-6.004, 1.415, -2.001], [-2.001, 1.415, -2.001], [-8.005, 0.0, -2.001], [-4.002, 0.0, -2.001], [0.0, 0.0, -2.001], [-8.005, 4.245, 0.0], [-4.002, 4.245, 0.0], [0.0, 4.245, 0.0], [-6.004, 2.83, 0.0], [-2.001, 2.83, 0.0], [-10.006, 2.83, 0.0], [-6.004, 1.415, 2.001], [-2.001, 1.415, 2.001], [-10.006, 1.415, 2.001], [-4.002, 0.0, 2.001], [0.0, 0.0, 2.001], [-8.005, 0.0, 2.001], [-4.002, 4.245, 4.002], [0.0, 4.245, 4.002], [-8.005, 4.245, 4.002], [-2.001, 2.83, 4.002], [-10.006, 2.83, 4.002], [-6.004, 2.83, 4.002], [-2.001, 1.415, 6.004], [-10.006, 1.415, 6.004], [-6.004, 1.415, 6.004], [0.0, 0.0, 6.004], [-8.005, 0.0, 6.004], [-4.002, 0.0, 6.004], [-8.013, 4.256, 7.967], [-0.005, 4.211, 8.013], [-3.994, 4.217, 8.017], [-6.016, 2.874, 7.949], [-9.996, 2.852, 7.967], [-1.998, 2.779, 8.03], [-8.024, 5.75, 9.852], [-4.101, 5.706, 9.914], [-11.892, 5.673, 9.921], [-6.068, 1.535, 9.986], [-9.973, 1.537, 10.03], [-1.99, 1.316, 10.154], [-7.927, 4.554, 12.054], [-11.245, 4.565, 12.133], [-4.569, 4.561, 12.125], [-8.038, 1.715, 12.365], [-1.901, 4.747, 12.543], [-4.924, 1.735, 12.558], [-10.876, 1.786, 12.762], [-1.837, 1.849, 12.86], [-6.378, 3.149, 13.828], [-6.383, 0.331, 13.835], [-9.418, 0.301, 13.897], [-9.4, 3.205, 13.912], [-0.401, 0.387, 14.055], [-3.344, 3.183, 14.075], [-3.344, 0.371, 14.082], [-0.394, 3.196, 14.076], [-7.894, 1.751, 15.372], [-10.888, 1.763, 15.499], [-4.875, 1.75, 15.49], [-7.865, 4.579, 15.487], [-1.885, 4.606, 15.61], [-4.895, 4.573, 15.58], [-10.866, 4.586, 15.604], [-1.875, 1.772, 15.669], [-0.359, 3.174, 17.139], [-9.369, 3.17, 17.006], [-6.378, 3.167, 16.995], [-3.383, 3.171, 17.141], [-0.36, 0.337, 17.136], [-9.37, 0.358, 17.002], [-6.382, 0.35, 16.991], [-3.385, 0.327, 17.141], [-1.867, 1.734, 18.694], [-10.875, 1.757, 18.613], [-7.868, 1.774, 18.512], [-4.868, 1.751, 18.604], [-1.868, 4.567, 18.701], [-10.868, 4.595, 18.614], [-7.868, 4.616, 18.529], [-4.875, 4.589, 18.608], [-3.359, 0.306, 20.216], [-0.372, 0.309, 20.218], [-9.374, 0.381, 20.101], [-6.361, 0.379, 20.098], [-3.36, 3.154, 20.204], [-0.37, 3.157, 20.207], [-9.373, 3.205, 20.055], [-6.359, 3.201, 20.053]]}, "structure_relaxed_in_r2scan": {"lattice_angstrom": [[0.0, 5.66, 0.0], [-12.007, 0.0, 0.0], [4.245, 1.618, 37.71]], "species": ["V", "V", "V", "V", "V", "V", "V", "V", "V", "V", "V", "V", "V", "V", "V", "V", "V", "V", "V", "V", "V", "V", "V", "Te", "Te", "Te", "Te", "Te", "Be", "Te", "Be", "Be", "Be", "Be", "Be", "Te", "Te", "Te", "Te", "Te", "Te", "Be", "Be", "Be", "Te", "Te", "Te", "Be", "Be", "Be", "Te", "Te", "Te", "Be", "Be", "Be", "Te", "Te", "Te", "Be", "Be", "Be", "Te", "Te", "Te", "Be", "Be", "Be", "Te", "Te", "Te", "Be", "Be", "Be", "Te", "Te", "Te", "Be", "Be", "Be", "Te", "Te", "Te", "Be", "Be", "Be", "Be", "Be", "Be", "Te", "Te", "Te", "Te", "Te", "Te", "V", "V", "V", "Be", "V", "V", "V", "V", "V", "V", "V", "V", "V", "V", "V", "V", "V", "V", "V", "V", "V", "V", "V", "V", "V", "V", "V", "V", "V", "V", "V", "V", "V", "V", "V", "V", "V", "V", "V", "V", "V", "V", "V", "V", "V"], "cartesian_positions_angstrom": [[0.002, 3.091, -16.194], [0.01, 0.098, -16.14], [-3.046, 0.035, -16.031], [-8.948, 0.042, -16.035], [-8.965, 2.938, -15.988], [-3.032, 2.928, -15.987], [-5.995, 5.6, -15.886], [-5.996, 2.809, -15.848], [-10.516, 1.63, -14.762], [-1.46, 1.621, -14.761], [-7.542, 1.472, -14.446], [-4.438, 1.469, -14.438], [-10.559, 4.463, -14.436], [-7.557, 4.271, -14.372], [-1.406, 4.45, -14.439], [-4.405, 4.267, -14.383], [-2.783, 0.296, -13.146], [-9.19, 0.32, -13.134], [-5.998, 0.115, -13.015], [-9.52, 2.817, -12.937], [-2.466, 2.811, -12.94], [-11.992, 0.988, -13.162], [-6.002, 2.641, -12.796], [-11.992, 4.048, -12.109], [-4.187, 4.246, -11.59], [-7.805, 4.25, -11.582], [-9.987, 1.423, -10.187], [-2.006, 1.422, -10.192], [-12.0, 5.648, -10.096], [-5.996, 1.466, -10.01], [-7.983, 5.79, -9.75], [-4.01, 5.787, -9.756], [-1.975, 2.81, -8.06], [-10.026, 2.811, -8.059], [-5.999, 2.865, -7.989], [0.003, 4.252, -8.061], [-8.023, 4.226, -7.921], [-3.976, 4.227, -7.923], [-2.001, 1.415, -6.004], [-10.006, 1.415, -6.004], [-6.004, 1.415, -6.004], [0.0, 0.0, -6.004], [-8.005, 0.0, -6.004], [-4.002, 0.0, -6.004], [0.0, 4.245, -4.002], [-8.005, 4.245, -4.002], [-4.002, 4.245, -4.002], [-10.006, 2.83, -4.002], [-6.004, 2.83, -4.002], [-2.001, 2.83, -4.002], [-10.006, 1.415, -2.001], [-6.004, 1.415, -2.001], [-2.001, 1.415, -2.001], [-8.005, 0.0, -2.001], [-4.002, 0.0, -2.001], [0.0, 0.0, -2.001], [-8.005, 4.245, 0.0], [-4.002, 4.245, 0.0], [0.0, 4.245, 0.0], [-6.004, 2.83, 0.0], [-2.001, 2.83, 0.0], [-10.006, 2.83, 0.0], [-6.004, 1.415, 2.001], [-2.001, 1.415, 2.001], [-10.006, 1.415, 2.001], [-4.002, 0.0, 2.001], [0.0, 0.0, 2.001], [-8.005, 0.0, 2.001], [-4.002, 4.245, 4.002], [0.0, 4.245, 4.002], [-8.005, 4.245, 4.002], [-2.001, 2.83, 4.002], [-10.006, 2.83, 4.002], [-6.004, 2.83, 4.002], [-2.001, 1.415, 6.004], [-10.006, 1.415, 6.004], [-6.004, 1.415, 6.004], [0.0, 0.0, 6.004], [-8.005, 0.0, 6.004], [-4.002, 0.0, 6.004], [-8.008, 4.271, 7.968], [0.009, 4.237, 8.027], [-3.993, 4.228, 8.004], [-6.015, 2.883, 7.958], [-9.987, 2.856, 7.976], [-1.986, 2.8, 8.042], [-8.028, 5.754, 9.866], [-4.096, 5.71, 9.909], [-11.877, 5.706, 9.965], [-6.056, 1.534, 9.973], [-9.96, 1.558, 10.023], [-2.001, 1.34, 10.122], [-7.947, 4.617, 12.083], [-11.283, 4.615, 12.207], [-4.573, 4.616, 12.153], [-8.042, 1.787, 12.387], [-1.93, 4.734, 12.693], [-4.889, 1.796, 12.551], [-10.919, 1.845, 12.876], [-1.906, 1.852, 12.901], [-6.388, 3.191, 13.822], [-6.386, 0.406, 13.826], [-9.427, 0.357, 13.95], [-9.398, 3.279, 13.975], [-0.474, 0.437, 14.125], [-3.383, 3.196, 14.125], [-3.373, 0.405, 14.147], [-0.487, 3.219, 14.129], [-7.934, 1.761, 15.422], [-10.943, 1.774, 15.54], [-4.902, 1.73, 15.526], [-7.901, 4.588, 15.454], [-1.948, 4.584, 15.685], [-4.98, 4.566, 15.593], [-10.904, 4.602, 15.617], [-1.922, 1.75, 15.774], [-0.389, 3.076, 17.171], [-9.396, 3.12, 16.975], [-6.417, 3.095, 17.005], [-3.421, 3.072, 17.184], [-0.379, 0.254, 17.196], [-9.392, 0.31, 16.961], [-6.418, 0.293, 16.992], [-3.429, 0.207, 17.201], [-1.852, 1.569, 18.703], [-10.829, 1.646, 18.638], [-7.847, 1.684, 18.421], [-4.876, 1.63, 18.611], [-1.855, 4.395, 18.789], [-10.869, 4.454, 18.606], [-7.855, 4.506, 18.496], [-4.857, 4.432, 18.64], [-3.278, 0.168, 20.241], [-0.312, 0.172, 20.244], [-9.297, 0.266, 20.062], [-6.279, 0.278, 20.066], [-3.286, 2.988, 20.239], [-0.317, 2.988, 20.243], [-9.329, 3.117, 20.022], [-6.27, 3.104, 20.028]]}}, {"contact_face": "(211)", "contact_strains_percent": [4.7, -0.6], "area_angstrom2": 90.6, "formula": "Be46Te51V87", "electron_barrier_eV": 1.29, "hole_barrier_eV": 1.12, "interface_energy_J_per_m2": 1.27, "depth_of_the_deepest_atom_whose_bonding_differs_from_the_bulks_angstrom": 4.3, "k_mesh": [4, 2, 1], "largest_force_eV_per_angstrom": 0.056, "relaxation_settled": true, "thickest_mixed_layer_angstrom": 0.0, "contact_atoms": 87, "contact_atoms_over_3.6_angstrom_from_the_semiconductors": 53, "structure_from_the_learned_potential": {"lattice_angstrom": [[4.002, 5.66, 0.0], [-12.007, 5.66, 0.0], [-4.166, 1.033, 37.762]], "species": ["V", "V", "V", "V", "V", "V", "V", "V", "V", "V", "V", "V", "V", "V", "V", "V", "V", "V", "V", "V", "Te", "V", "V", "V", "Be", "Be", "Te", "Te", "Te", "Te", "Be", "Te", "Te", "Be", "Be", "Be", "Be", "Te", "Te", "Be", "Be", "Te", "Te", "Te", "Te", "Te", "Te", "Be", "Be", "Be", "Be", "Te", "Te", "Te", "Te", "Be", "Be", "Be", "Be", "Te", "Te", "Te", "Te", "Be", "Be", "Be", "Be", "Te", "Te", "Te", "Te", "Be", "Be", "Be", "Be", "Te", "Te", "Te", "Te", "Be", "Be", "Be", "Be", "Te", "Te", "Te", "Te", "Be", "Be", "Be", "Be", "Te", "Te", "Te", "Te", "Be", "Be", "Be", "Be", "Te", "Te", "Te", "Be", "Te", "Be", "Be", "Be", "Be", "Be", "Te", "Be", "Te", "Te", "Te", "Be", "Te", "Te", "Te", "Be", "Te", "V", "V", "V", "V", "V", "V", "V", "V", "V", "V", "V", "V", "V", "V", "V", "V", "V", "V", "V", "V", "V", "V", "V", "V", "V", "V", "V", "V", "V", "V", "V", "V", "V", "V", "V", "V", "V", "V", "V", "V", "V", "V", "V", "V", "V", "V", "V", "V", "V", "V", "V", "V", "V", "V", "V", "V", "V", "V", "V", "V", "V", "V", "V", "V"], "cartesian_positions_angstrom": [[-5.973, 4.266, -15.142], [0.119, 1.501, -15.128], [1.634, 6.454, -15.088], [-3.386, 5.048, -15.06], [-6.901, 8.449, -15.066], [-9.407, 7.82, -15.051], [-4.394, 9.257, -15.025], [-0.884, 5.811, -15.05], [-8.305, 10.375, -14.17], [-4.71, 6.938, -13.982], [-1.207, 3.391, -14.027], [-9.783, 5.392, -13.944], [-3.632, 2.67, -13.946], [1.32, 4.097, -13.88], [-7.296, 6.09, -13.812], [-2.205, 7.583, -13.725], [-1.576, 1.115, -12.818], [-2.482, 5.28, -12.775], [-8.667, 7.866, -12.72], [1.046, 1.626, -12.688], [-5.08, 4.6, -12.609], [-5.922, 8.643, -12.61], [0.058, 6.174, -12.635], [-7.704, 3.785, -12.573], [-9.079, 5.485, -11.801], [-4.119, 7.063, -11.71], [-7.748, 10.338, -11.691], [-0.27, 3.736, -11.617], [-1.912, 7.177, -10.762], [-6.022, 7.289, -10.139], [-7.738, 5.575, -10.152], [-2.236, 1.267, -10.033], [-9.873, 7.168, -10.033], [-0.158, 5.509, -9.896], [-0.036, 0.241, -9.697], [-5.924, 8.497, -8.021], [-2.185, 2.834, -7.964], [-3.994, 4.378, -8.132], [-7.948, 4.275, -8.066], [-9.974, 8.577, -7.925], [-5.904, 3.12, -7.66], [-0.099, 4.161, -7.936], [-7.952, 9.922, -7.938], [-6.004, 7.075, -6.004], [-2.001, 7.075, -6.004], [-10.006, 7.075, -6.004], [-2.001, 1.415, -6.004], [-8.005, 5.66, -6.004], [-4.002, 5.66, -6.004], [0.0, 0.0, -6.004], [0.0, 5.66, -6.004], [-8.005, 4.245, -4.002], [-4.002, 4.245, -4.002], [-8.005, 9.905, -4.002], [0.0, 4.245, -4.002], [-6.004, 8.49, -4.002], [-6.004, 2.83, -4.002], [2.001, 2.83, -4.002], [-2.001, 2.83, -4.002], [-6.004, 7.075, -2.001], [-2.001, 7.075, -2.001], [-10.006, 7.075, -2.001], [-2.001, 1.415, -2.001], [-8.005, 5.66, -2.001], [-4.002, 5.66, -2.001], [0.0, 0.0, -2.001], [0.0, 5.66, -2.001], [-8.005, 4.245, 0.0], [-4.002, 4.245, 0.0], [-8.005, 9.905, 0.0], [0.0, 4.245, 0.0], [-6.004, 8.49, 0.0], [-6.004, 2.83, 0.0], [2.001, 2.83, 0.0], [-2.001, 2.83, 0.0], [-6.004, 7.075, 2.001], [-2.001, 7.075, 2.001], [-10.006, 7.075, 2.001], [-2.001, 1.415, 2.001], [-8.005, 5.66, 2.001], [-4.002, 5.66, 2.001], [0.0, 0.0, 2.001], [0.0, 5.66, 2.001], [-8.005, 4.245, 4.002], [-4.002, 4.245, 4.002], [-8.005, 9.905, 4.002], [0.0, 4.245, 4.002], [-6.004, 8.49, 4.002], [-6.004, 2.83, 4.002], [2.001, 2.83, 4.002], [-2.001, 2.83, 4.002], [-6.004, 7.075, 6.004], [-2.001, 7.075, 6.004], [-10.006, 7.075, 6.004], [-2.001, 1.415, 6.004], [-8.005, 5.66, 6.004], [-4.002, 5.66, 6.004], [0.0, 0.0, 6.004], [0.0, 5.66, 6.004], [-8.028, 4.162, 7.918], [-3.956, 4.18, 7.922], [0.034, 4.316, 8.043], [-1.911, 2.875, 7.973], [-8.079, 9.939, 8.143], [-10.026, 8.517, 7.957], [-6.086, 8.508, 7.994], [-1.997, 8.485, 8.014], [-3.942, 5.726, 9.721], [-8.004, 5.616, 9.793], [-5.979, 6.948, 9.874], [0.034, 5.858, 9.954], [-10.059, 6.946, 9.853], [-2.026, 1.693, 10.151], [-1.998, 7.164, 10.14], [3.914, 5.754, 10.256], [-8.184, 4.067, 11.788], [-4.216, 4.574, 11.837], [-7.962, 8.598, 12.027], [-0.81, 1.101, 12.186], [0.186, 4.83, 12.169], [1.337, 2.322, 12.346], [-10.814, 5.427, 12.956], [-5.791, 6.88, 12.923], [-0.824, 7.838, 12.904], [-1.892, 3.183, 13.025], [-3.199, 7.382, 12.951], [-8.24, 6.223, 13.344], [2.681, 4.732, 13.328], [-6.155, 4.338, 13.97], [1.29, 6.6, 14.138], [-0.157, 1.498, 14.328], [-1.254, 5.747, 14.274], [-3.591, 5.051, 14.286], [-4.649, 9.318, 14.356], [-9.61, 7.926, 14.388], [-7.05, 8.724, 14.486], [-4.017, 2.653, 15.3], [-4.954, 6.923, 15.318], [-2.502, 7.654, 15.299], [0.9, 4.038, 15.269], [-9.974, 5.538, 15.473], [-7.416, 6.211, 15.46], [-1.579, 3.352, 15.45], [-8.526, 10.486, 15.512], [-2.857, 5.257, 16.644], [-5.331, 4.516, 16.542], [-0.358, 5.933, 16.593], [-8.849, 8.089, 16.709], [-7.796, 3.827, 16.633], [0.636, 1.73, 16.702], [-6.29, 8.792, 16.743], [-1.903, 0.974, 16.612], [-3.227, 2.837, 17.809], [-1.694, 7.799, 17.796], [-0.724, 3.557, 17.825], [-9.182, 5.698, 17.881], [-4.189, 7.096, 17.803], [-7.709, 10.644, 17.87], [-6.674, 6.382, 17.831], [1.762, 4.253, 17.823], [0.445, 6.12, 19.002], [-2.05, 5.415, 19.035], [-1.068, 1.156, 19.04], [-5.522, 8.955, 19.076], [-4.534, 4.716, 19.016], [-8.04, 8.251, 19.073], [-7.02, 4.017, 19.011], [-10.556, 7.536, 19.067], [0.117, 3.708, 20.236], [-2.386, 3.017, 20.248], [2.606, 4.424, 20.267], [-5.859, 6.592, 20.252], [-4.873, 2.345, 20.213], [-8.374, 5.874, 20.285], [-3.38, 7.304, 20.242], [-10.904, 5.143, 20.256], [-0.232, 1.316, 21.481], [1.274, 6.283, 21.409], [-9.75, 7.707, 21.467], [-6.223, 4.231, 21.405], [-1.242, 5.59, 21.362], [-4.718, 9.157, 21.492], [-3.717, 4.916, 21.435], [-7.214, 8.432, 21.495]]}, "structure_relaxed_in_r2scan": {"lattice_angstrom": [[4.002, 5.66, 0.0], [-12.007, 5.66, 0.0], [-4.249, 0.943, 37.615]], "species": ["V", "V", "V", "V", "V", "V", "V", "V", "V", "V", "V", "V", "V", "V", "V", "V", "V", "V", "V", "V", "Te", "V", "V", "V", "Be", "Be", "Te", "Te", "Te", "Te", "Be", "Te", "Te", "Be", "Be", "Be", "Be", "Te", "Te", "Be", "Be", "Te", "Te", "Te", "Te", "Te", "Te", "Be", "Be", "Be", "Be", "Te", "Te", "Te", "Te", "Be", "Be", "Be", "Be", "Te", "Te", "Te", "Te", "Be", "Be", "Be", "Be", "Te", "Te", "Te", "Te", "Be", "Be", "Be", "Be", "Te", "Te", "Te", "Te", "Be", "Be", "Be", "Be", "Te", "Te", "Te", "Te", "Be", "Be", "Be", "Be", "Te", "Te", "Te", "Te", "Be", "Be", "Be", "Be", "Te", "Te", "Te", "Be", "Te", "Be", "Be", "Be", "Be", "Be", "Te", "Be", "Te", "Te", "Te", "Be", "Te", "Te", "Te", "Be", "Te", "V", "V", "V", "V", "V", "V", "V", "V", "V", "V", "V", "V", "V", "V", "V", "V", "V", "V", "V", "V", "V", "V", "V", "V", "V", "V", "V", "V", "V", "V", "V", "V", "V", "V", "V", "V", "V", "V", "V", "V", "V", "V", "V", "V", "V", "V", "V", "V", "V", "V", "V", "V", "V", "V", "V", "V", "V", "V", "V", "V", "V", "V", "V", "V"], "cartesian_positions_angstrom": [[-5.972, 4.278, -15.126], [0.102, 1.499, -15.151], [1.65, 6.463, -15.1], [-3.346, 5.062, -15.074], [-6.897, 8.437, -15.052], [-9.425, 7.805, -15.046], [-4.405, 9.266, -15.02], [-0.868, 5.814, -15.072], [-8.33, 10.372, -14.197], [-4.677, 6.93, -13.991], [-1.185, 3.38, -14.038], [-9.796, 5.378, -13.946], [-3.612, 2.677, -13.971], [1.32, 4.087, -13.876], [-7.304, 6.116, -13.792], [-2.188, 7.591, -13.713], [-1.646, 1.104, -12.849], [-2.433, 5.279, -12.861], [-8.727, 7.874, -12.724], [1.063, 1.64, -12.688], [-5.062, 4.578, -12.583], [-5.905, 8.62, -12.602], [0.024, 6.175, -12.656], [-7.735, 3.81, -12.595], [-9.094, 5.479, -11.819], [-4.134, 7.05, -11.704], [-7.722, 10.35, -11.722], [-0.242, 3.725, -11.621], [-1.921, 7.152, -10.761], [-6.036, 7.248, -10.144], [-7.738, 5.484, -10.205], [-2.199, 1.273, -9.991], [-9.879, 7.151, -9.983], [-0.134, 5.542, -9.917], [-0.019, 0.226, -9.689], [-5.947, 8.482, -8.041], [-2.166, 2.838, -7.974], [-3.995, 4.369, -8.105], [-7.963, 4.26, -8.058], [-9.989, 8.583, -7.948], [-5.919, 3.115, -7.668], [-0.101, 4.191, -7.946], [-7.96, 9.917, -7.925], [-6.004, 7.075, -6.004], [-2.001, 7.075, -6.004], [-10.006, 7.075, -6.004], [-2.001, 1.415, -6.004], [-8.005, 5.66, -6.004], [-4.002, 5.66, -6.004], [0.0, 0.0, -6.004], [0.0, 5.66, -6.004], [-8.005, 4.245, -4.002], [-4.002, 4.245, -4.002], [-8.005, 9.905, -4.002], [0.0, 4.245, -4.002], [-6.004, 8.49, -4.002], [-6.004, 2.83, -4.002], [2.001, 2.83, -4.002], [-2.001, 2.83, -4.002], [-6.004, 7.075, -2.001], [-2.001, 7.075, -2.001], [-10.006, 7.075, -2.001], [-2.001, 1.415, -2.001], [-8.005, 5.66, -2.001], [-4.002, 5.66, -2.001], [0.0, 0.0, -2.001], [0.0, 5.66, -2.001], [-8.005, 4.245, 0.0], [-4.002, 4.245, 0.0], [-8.005, 9.905, 0.0], [0.0, 4.245, 0.0], [-6.004, 8.49, 0.0], [-6.004, 2.83, 0.0], [2.001, 2.83, 0.0], [-2.001, 2.83, 0.0], [-6.004, 7.075, 2.001], [-2.001, 7.075, 2.001], [-10.006, 7.075, 2.001], [-2.001, 1.415, 2.001], [-8.005, 5.66, 2.001], [-4.002, 5.66, 2.001], [0.0, 0.0, 2.001], [0.0, 5.66, 2.001], [-8.005, 4.245, 4.002], [-4.002, 4.245, 4.002], [-8.005, 9.905, 4.002], [0.0, 4.245, 4.002], [-6.004, 8.49, 4.002], [-6.004, 2.83, 4.002], [2.001, 2.83, 4.002], [-2.001, 2.83, 4.002], [-6.004, 7.075, 6.004], [-2.001, 7.075, 6.004], [-10.006, 7.075, 6.004], [-2.001, 1.415, 6.004], [-8.005, 5.66, 6.004], [-4.002, 5.66, 6.004], [0.0, 0.0, 6.004], [0.0, 5.66, 6.004], [-8.017, 4.183, 7.933], [-3.949, 4.2, 7.927], [0.05, 4.314, 8.026], [-1.907, 2.89, 7.959], [-8.061, 9.916, 8.127], [-10.017, 8.493, 7.987], [-6.063, 8.501, 8.003], [-1.985, 8.494, 8.032], [-3.922, 5.731, 9.75], [-7.997, 5.642, 9.824], [-5.952, 6.95, 9.876], [0.079, 5.858, 9.941], [-10.069, 6.951, 9.909], [-1.987, 1.665, 10.075], [-1.964, 7.152, 10.134], [3.925, 5.698, 10.278], [-8.188, 4.086, 11.84], [-4.204, 4.596, 11.878], [-7.915, 8.592, 12.084], [-0.854, 1.111, 12.228], [0.264, 4.83, 12.157], [1.374, 2.336, 12.463], [-10.793, 5.425, 13.066], [-5.777, 6.925, 12.966], [-0.781, 7.864, 12.941], [-1.868, 3.249, 13.091], [-3.144, 7.387, 13.004], [-8.19, 6.222, 13.442], [2.72, 4.728, 13.379], [-6.14, 4.403, 14.035], [1.318, 6.618, 14.142], [-0.15, 1.583, 14.354], [-1.223, 5.754, 14.242], [-3.574, 5.102, 14.319], [-4.605, 9.329, 14.415], [-9.603, 7.947, 14.469], [-7.032, 8.747, 14.583], [-4.009, 2.691, 15.315], [-4.929, 6.967, 15.382], [-2.491, 7.682, 15.306], [0.92, 4.102, 15.348], [-9.991, 5.559, 15.527], [-7.397, 6.251, 15.545], [-1.559, 3.395, 15.456], [-8.536, 10.542, 15.57], [-2.831, 5.288, 16.611], [-5.299, 4.555, 16.527], [-0.351, 5.972, 16.566], [-8.862, 8.128, 16.773], [-7.78, 3.862, 16.667], [0.611, 1.717, 16.729], [-6.292, 8.815, 16.763], [-1.9, 1.014, 16.626], [-3.235, 2.842, 17.748], [-1.672, 7.823, 17.735], [-0.711, 3.538, 17.785], [-9.195, 5.702, 17.877], [-4.15, 7.103, 17.788], [-7.765, 10.635, 17.885], [-6.657, 6.402, 17.83], [1.734, 4.256, 17.819], [0.427, 6.1, 18.947], [-2.047, 5.38, 18.973], [-1.13, 1.132, 19.021], [-5.534, 8.946, 19.036], [-4.545, 4.694, 18.935], [-8.091, 8.234, 19.056], [-7.025, 4.02, 18.935], [-10.616, 7.501, 19.024], [0.034, 3.656, 20.171], [-2.434, 2.96, 20.158], [2.518, 4.375, 20.203], [-5.88, 6.554, 20.176], [-4.918, 2.304, 20.085], [-8.429, 5.846, 20.202], [-3.412, 7.272, 20.156], [-10.97, 5.091, 20.196], [-0.319, 1.24, 21.402], [1.185, 6.215, 21.306], [-9.845, 7.649, 21.347], [-6.266, 4.173, 21.281], [-1.318, 5.517, 21.224], [-4.774, 9.099, 21.374], [-3.785, 4.832, 21.292], [-7.285, 8.387, 21.373]]}}, {"contact_face": "(110)", "contact_strains_percent": [-5.1, -5.1], "area_angstrom2": 45.3, "formula": "Be22Te28V50", "electron_barrier_eV": 1.29, "hole_barrier_eV": 1.12, "interface_energy_J_per_m2": 1.0, "k_mesh": [4, 4, 1], "largest_force_eV_per_angstrom": 0.087, "relaxation_settled": true, "thickest_mixed_layer_angstrom": 0.0, "contact_atoms": 50, "contact_atoms_over_3.6_angstrom_from_the_semiconductors": 34, "structure_from_the_learned_potential": {"lattice_angstrom": [[4.002, 5.66, 0.0], [-4.002, 5.66, 0.0], [-2.084, -1.857, 41.709]], "species": ["V", "V", "V", "V", "V", "V", "V", "V", "V", "V", "V", "V", "V", "V", "V", "V", "V", "V", "Te", "Te", "Te", "Te", "Be", "Be", "Be", "Be", "Te", "Te", "Te", "Te", "Be", "Be", "Te", "Te", "Be", "Be", "Te", "Te", "Be", "Be", "Te", "Te", "Be", "Be", "Te", "Te", "Be", "Be", "Te", "Te", "Be", "Be", "Te", "Te", "Be", "Be", "Te", "Te", "Be", "Be", "Be", "Be", "Te", "Te", "Te", "Te", "Te", "Te", "V", "V", "V", "V", "V", "V", "V", "V", "V", "V", "V", "V", "V", "V", "V", "V", "V", "V", "V", "V", "V", "V", "V", "V", "V", "V", "V", "V", "V", "V", "V", "V"], "cartesian_positions_angstrom": [[-0.116, 1.729, -16.743], [-0.084, 7.384, -16.688], [1.908, 3.166, -16.683], [-2.091, 5.955, -16.653], [-2.11, 3.169, -16.646], [1.891, 5.94, -16.647], [-0.097, 10.221, -16.615], [-0.106, 4.563, -16.606], [-2.151, 7.322, -14.605], [1.96, 7.394, -14.558], [-0.098, 3.152, -14.492], [-0.106, 0.281, -14.459], [-0.126, 8.728, -14.428], [-0.114, 6.047, -14.352], [1.902, 4.569, -14.236], [-2.071, 4.535, -14.14], [-2.057, 8.212, -12.489], [-0.399, 1.745, -12.465], [-0.094, 10.178, -12.12], [0.003, 4.482, -12.091], [1.994, 7.153, -10.066], [-2.009, 7.077, -9.993], [0.03, 5.73, -9.902], [3.958, 5.74, -9.871], [2.016, 8.485, -8.014], [-2.002, 8.49, -7.983], [0.009, 4.236, -8.006], [-0.0, 9.879, -7.996], [-2.001, 7.075, -6.004], [2.001, 7.075, -6.004], [-4.002, 5.66, -6.004], [0.0, 5.66, -6.004], [0.0, 9.905, -4.002], [0.0, 4.245, -4.002], [-2.001, 8.49, -4.002], [-2.001, 2.83, -4.002], [-2.001, 7.075, -2.001], [2.001, 7.075, -2.001], [0.0, 0.0, -2.001], [0.0, 5.66, -2.001], [0.0, 9.905, 0.0], [0.0, 4.245, 0.0], [2.001, 2.83, 0.0], [-2.001, 2.83, 0.0], [-2.001, 7.075, 2.001], [2.001, 7.075, 2.001], [-4.002, 5.66, 2.001], [0.0, 5.66, 2.001], [0.0, 9.905, 4.002], [0.0, 4.245, 4.002], [2.001, 2.83, 4.002], [-2.001, 2.83, 4.002], [-2.001, 7.075, 6.004], [2.001, 7.075, 6.004], [-4.002, 5.66, 6.004], [0.0, 5.66, 6.004], [0.005, 4.227, 8.003], [0.004, 9.887, 8.004], [2.003, 8.464, 8.054], [-1.999, 8.464, 8.054], [0.008, 6.042, 9.524], [0.009, 0.382, 9.524], [-1.991, 7.162, 10.153], [2.011, 7.162, 10.152], [3.369, 5.54, 13.74], [-0.634, 5.54, 13.741], [0.303, 8.369, 13.75], [0.303, 2.709, 13.751], [1.797, 5.537, 15.947], [-2.205, 5.536, 15.947], [1.833, 8.368, 15.979], [-2.169, 8.368, 15.98], [-0.189, 9.781, 16.014], [-0.187, 6.951, 16.013], [-0.188, 1.29, 16.013], [-0.189, 4.121, 16.014], [1.813, 6.946, 18.224], [-2.19, 4.12, 18.226], [1.813, 4.12, 18.225], [-2.189, 6.946, 18.225], [-0.191, 5.533, 18.23], [-0.191, 11.193, 18.23], [-0.185, 8.362, 18.237], [-0.186, 2.702, 18.238], [1.812, 5.53, 20.5], [1.814, 8.361, 20.505], [-0.187, 9.776, 20.502], [-0.189, 4.114, 20.502], [-2.188, 5.531, 20.505], [-0.187, 1.286, 20.502], [-0.188, 6.947, 20.503], [-2.188, 8.361, 20.505], [1.814, 6.954, 22.771], [-2.19, 4.111, 22.786], [-0.185, 11.191, 22.761], [-0.186, 5.528, 22.766], [-2.187, 6.952, 22.782], [-0.187, 2.705, 22.781], [-0.185, 8.359, 22.786], [1.817, 4.107, 22.771]]}, "structure_relaxed_in_r2scan": {"lattice_angstrom": [[4.002, 5.66, 0.0], [-4.002, 5.66, 0.0], [-2.188, -1.8, 41.775]], "species": ["V", "V", "V", "V", "V", "V", "V", "V", "V", "V", "V", "V", "V", "V", "V", "V", "V", "V", "Te", "Te", "Te", "Te", "Be", "Be", "Be", "Be", "Te", "Te", "Te", "Te", "Be", "Be", "Te", "Te", "Be", "Be", "Te", "Te", "Be", "Be", "Te", "Te", "Be", "Be", "Te", "Te", "Be", "Be", "Te", "Te", "Be", "Be", "Te", "Te", "Be", "Be", "Te", "Te", "Be", "Be", "Be", "Be", "Te", "Te", "Te", "Te", "Te", "Te", "V", "V", "V", "V", "V", "V", "V", "V", "V", "V", "V", "V", "V", "V", "V", "V", "V", "V", "V", "V", "V", "V", "V", "V", "V", "V", "V", "V", "V", "V", "V", "V"], "cartesian_positions_angstrom": [[-0.126, 1.639, -16.678], [-0.033, 7.308, -16.608], [1.938, 3.077, -16.608], [-2.069, 5.881, -16.528], [-2.092, 3.098, -16.529], [1.903, 5.824, -16.536], [-0.08, 10.138, -16.565], [-0.101, 4.467, -16.518], [-2.1, 7.217, -14.566], [1.985, 7.313, -14.424], [-0.08, 3.029, -14.392], [-0.098, 0.204, -14.414], [-0.077, 8.631, -14.388], [-0.046, 5.951, -14.332], [1.94, 4.443, -14.209], [-2.037, 4.487, -14.076], [-1.994, 8.148, -12.504], [-0.234, 1.645, -12.338], [-0.022, 10.097, -12.072], [0.032, 4.4, -12.048], [1.981, 7.133, -10.057], [-2.019, 7.066, -9.974], [0.021, 5.708, -9.917], [3.944, 5.734, -9.87], [2.014, 8.48, -8.018], [-2.004, 8.495, -7.988], [0.004, 4.237, -7.988], [0.0, 9.886, -7.986], [-2.001, 7.075, -6.004], [2.001, 7.075, -6.004], [-4.002, 5.66, -6.004], [0.0, 5.66, -6.004], [0.0, 9.905, -4.002], [0.0, 4.245, -4.002], [-2.001, 8.49, -4.002], [-2.001, 2.83, -4.002], [-2.001, 7.075, -2.001], [2.001, 7.075, -2.001], [0.0, 0.0, -2.001], [0.0, 5.66, -2.001], [0.0, 9.905, 0.0], [0.0, 4.245, 0.0], [2.001, 2.83, 0.0], [-2.001, 2.83, 0.0], [-2.001, 7.075, 2.001], [2.001, 7.075, 2.001], [-4.002, 5.66, 2.001], [0.0, 5.66, 2.001], [0.0, 9.905, 4.002], [0.0, 4.245, 4.002], [2.001, 2.83, 4.002], [-2.001, 2.83, 4.002], [-2.001, 7.075, 6.004], [2.001, 7.075, 6.004], [-4.002, 5.66, 6.004], [0.0, 5.66, 6.004], [0.003, 4.226, 7.994], [0.003, 9.886, 7.994], [2.003, 8.472, 8.041], [-1.999, 8.472, 8.041], [0.008, 6.039, 9.527], [0.008, 0.378, 9.527], [-1.993, 7.167, 10.12], [2.01, 7.167, 10.12], [3.421, 5.536, 13.927], [-0.602, 5.544, 13.93], [0.766, 8.365, 14.085], [0.76, 2.717, 14.079], [1.689, 5.534, 16.044], [-2.315, 5.544, 16.058], [1.797, 8.364, 16.434], [-2.21, 8.376, 16.424], [-0.27, 9.766, 16.184], [-0.274, 6.972, 16.187], [-0.276, 1.309, 16.178], [-0.282, 4.108, 16.182], [1.725, 6.92, 18.479], [-2.274, 4.144, 18.493], [1.729, 4.144, 18.47], [-2.273, 6.923, 18.48], [-0.275, 5.532, 18.38], [-0.27, 11.193, 18.379], [-0.264, 8.358, 18.456], [-0.261, 2.704, 18.44], [1.72, 5.522, 20.64], [1.735, 8.347, 20.742], [-0.272, 9.757, 20.694], [-0.284, 4.101, 20.679], [-2.278, 5.518, 20.684], [-0.276, 1.276, 20.672], [-0.282, 6.947, 20.701], [-2.27, 8.356, 20.716], [1.724, 6.915, 22.927], [-2.27, 4.096, 22.976], [-0.288, 11.175, 22.949], [-0.284, 5.51, 22.96], [-2.272, 6.929, 22.943], [-0.275, 2.672, 22.962], [-0.261, 8.345, 23.013], [1.732, 4.099, 22.913]]}}], "notes_on_the_results": {"notes": ["in cells 1, 2, 3 and 4 the two interfaces together are rich in the semiconductor's anions, as the search could choose among a face's endings and add atoms; a real contact with fewer to draw on could have another barrier", "the search could add or remove atoms at the chemical potentials given, as if from a reservoir, and the interface energy includes what that gained; had the two crystals been their only source, with pure elements left over, the same cells would give 1.37 J/m², or less if those elements reacted in turn"]}, "run_times": ["structure search with the learned potential PET-MAD, 5 runs (100 to 218 atoms): 444 to 1,008 s each on 16 vCPUs (AMD EPYC).", "r²SCAN relaxation in our DFT code (218 atoms): 247 s on 60 vCPUs (Intel Xeon).", "r²SCAN single point in our DFT code (218 atoms): 1,542 s on 60 vCPUs (AMD EPYC).", "r²SCAN relaxation in our DFT code, 3 runs (100 to 184 atoms): 286 to 772 s each on 16 vCPUs (Intel Xeon).", "r²SCAN single point in our DFT code, 2 runs (100 to 140 atoms): 182 to 193 s each on 16 vCPUs (Intel Xeon).", "r²SCAN single point in our DFT code (184 atoms): 156 s on 60 vCPUs (AMD EPYC)."]}